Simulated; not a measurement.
{"title": "SiH₂Cl₂(g) → SiH₂Cl* + Cl*, at the two atoms of one dimer (bare Si and bare Si) on otherwise H-covered Si₀.₇₅Ge₀.₂₅(001)-2×1", "sort": "dissociative adsorption", "process": "epitaxy on Si₀.₇₅Ge₀.₂₅ from the vapour, or its doping, pretreatment or contamination", "equation": "SiH₂Cl₂(g) → SiH₂Cl* + Cl*", "surface": "H-covered Si₀.₇₅Ge₀.₂₅(001)-2×1: rows of dimers, eight to a cell. Each dangling bond bears H, except at the reacting site. The site is the two atoms of one dimer (Si and Si), which are bare. What it costs to uncover a site isn't counted. In the equation, * marks a group on the surface.", "molecules": ["dichlorosilane"], "series": [{"series": "dissociative adsorption, as the crystal changes (reaction: SiH₂Cl₂(g) → SiH₂Cl* + Cl*; face: (001)-2×1; cover of the other sites: H; site: the two atoms of one dimer)", "what_changes": "the crystal", "here": "Si₀.₇₅Ge₀.₂₅, at the two atoms of one dimer (bare Si and bare Si)"}, {"series": "dissociative adsorption, as the strain changes (reaction: SiH₂Cl₂(g) → SiH₂Cl* + Cl*; crystal: Si₀.₇₅Ge₀.₂₅; face: (001)-2×1; cover of the other sites: H; at the two atoms of one dimer (bare Si and bare Si))", "what_changes": "the strain", "here": "none"}, {"series": "dissociative adsorption, as the reaction changes (crystal: Si₀.₇₅Ge₀.₂₅; face: (001)-2×1; cover of the other sites: H; at the two atoms of one dimer (bare Si and bare Si))", "what_changes": "the reaction", "here": "SiH₂Cl₂(g) → SiH₂Cl* + Cl*"}], "method": {"slab": "The slab has 7 atomic layers, and was built at the weighted mean of the r²SCAN+rVV10 lattice constants of Si and Ge. Its atoms are in one fixed random arrangement, apart from the site's, and other arrangements would give other values. Its lowest two layers are held, as is the underside's ending of H. The top's reconstruction and cover were chosen, and weren't tested against others. For this record DFT relaxed all but the 64 held atoms of the slab's 158 (Ge₂₇Si₈₅H₄₆), in a periodic cell of 15.53 by 15.53 Å at 90° (2.41 nm²) that is 27.5 Å high.", "dft": "Plane-wave PAW DFT in our DFT code, with a cutoff of 510 eV (around which the plane waves fade out), the single k-point (0.25, 0.25), Gaussian smearing of 0.02 eV and a dipole correction. Each gas is one molecule in a box, at the same cutoff. Structures were converged on r²SCAN+rVV10's own forces, to 0.03 eV/Å unless a doubt says otherwise, by our optimiser, in which a learned potential only chooses the next point. Each energy is then a single point with a search for lower electronic states, magnetic ones included. The values in HSE06-D3(BJ), rev-vdW-DF2 and RPBE are such single points on r²SCAN+rVV10's structures, and not those methods' own minima or saddles. RPBE has no dispersion term, so can put a state that dispersion binds, as it does a large adsorbed molecule, far too high.", "search": "Paths were searched with the potential PET-MAD (PET-MAD-S 1.6, learned from r²SCAN without spin), with D3(BJ) added. From 2 choices of reacting atoms it relaxed 111 poses with the bonds half made, tried to climb from 17 of them to saddles, and drove the bonds from 10 other starts, and found 10 paths, repeats included. 4 of the lowest paths were then tried in DFT. The record gives one that runs downhill from the gas if there is one, and otherwise the lowest, preferring those without side reactions. Each saddle has a negative curvature in DFT, and was followed down on both sides. A lower path, or another reaction altogether, may exist. Any barrier between the gas and the path's start wasn't searched for in DFT.", "clusters": "A value “on a cluster” is the slab's in HSE06-D3(BJ), plus the named method's less HSE06-D3(BJ)'s on H14Cl2GeSi9, which is cut from each structure around the reacting atoms, with H on its 12 cut bonds. A gas is its own cluster. Those runs are our DFT code's, all-electron and scalar-relativistic, with the functionals in x2c-TZVPPall with added diffuse functions, and with no counterpoise correction. Whatever the cluster leaves out, such as most of a molecule's binding by dispersion, stays the hybrid's. As a test of the cut, the change from r²SCAN+rVV10 to HSE06-D3(BJ) in the reaction energy differs by 0.06 eV between cluster and slab, or 2% of that value.", "zero_point_terms": "They are harmonic, from the vibrations of 11 atoms at and around the reacting bonds, with all the others held. Each is for r²SCAN+rVV10's own states, and needn't suit a method whose value is between others.", "warnings": "The optimiser's points go through the program's interface for dynamics, which can warn of a trajectory's energy whenever the search jumps to an unrelated structure. A real change of electronic state at a given structure shows against its single point, and is then listed as a doubt."}, "known_errors": ["This sort of step missed our check against measurements. Against 3 measured activation energies of hydrides' and HCl's sticking on Si(001) and Ge(001), with zero-point terms added and the lowest of our mechanisms for each, r²SCAN+rVV10 was off by 0.33 eV on average (98% of their mean size), and too low in each. On the same structures the error was 0.26 eV (77%) in HSE06-D3(BJ), 0.21 eV (62%) in rev-vdW-DF2, 0.19 eV (57%) in RPBE. An apparent activation energy of sticking is only a rough measure of the saddle's energy from the gas.", "In 94 random steps of this kind, a second search with two to four times the tries found a path more than 0.1 eV lower, or one with no barrier, in 6, where barriers averaged 1.0 eV. Six slower ones hadn't ended, and neither search can find a mechanism that wasn't among its routes.", "On our structures, mostly of non-metals, VASP's single points repeated 133 of r²SCAN+rVV10's barriers to 0.008 eV on average (1% of their mean size), and 159 reaction energies to 0.012 eV (1%). A finer k-mesh moved such values by under 0.01 eV on average (under 1%), and by 0.17 eV at most.", "Energies are electronic ones, extrapolated to no smearing, with no zero-point, thermal or entropy terms and no spin–orbit coupling. They hold for this slab and coverage, and the slab's size wasn't varied for this case."], "reacting_bonds": {"site_and_mechanism": "SiH₂Cl goes to a surface Si atom and Cl to the other", "bonds_to_form": ["Si159–Si11", "Cl160–Si12"], "bonds_to_break": ["Si159–Cl160"]}, "outcome": "One saddle was found on the path.", "values": [{"quantity": "barrier", "definition": "The energy of the saddle less that of the path's start.", "eV": {"r²SCAN+rVV10": 0.05, "HSE06-D3(BJ)": 0.02, "rev-vdW-DF2": 0.09, "RPBE": 0.08, "ωB97M-V on a cluster": 0.1}, "agreement": "The slab's 3 methods with dispersion span 0.07 eV.", "zero_point_term_to_add_eV": {"r²SCAN+rVV10": -0.01}}, {"quantity": "saddle's energy from the gas", "definition": "The energy of the saddle less that of the reactants apart. It's negative where the saddle lies below the gas's level.", "eV": {"r²SCAN+rVV10": -0.32, "HSE06-D3(BJ)": -0.5, "rev-vdW-DF2": -0.3, "RPBE": 0.2, "ωB97M-V on a cluster": -0.42}, "agreement": "The slab's 3 methods with dispersion agree on the sign, and span 0.20 eV, or 62% of r²SCAN+rVV10's value. RPBE, without dispersion, has the opposite sign to r²SCAN+rVV10.", "zero_point_term_to_add_eV": {"r²SCAN+rVV10": 0.0}}, {"quantity": "reverse barrier", "definition": "The energy of the saddle less that of the path's end.", "eV": {"r²SCAN+rVV10": 2.07, "HSE06-D3(BJ)": 2.07, "rev-vdW-DF2": 1.92, "RPBE": 1.85, "ωB97M-V on a cluster": 2.07}, "agreement": "The slab's 3 methods with dispersion span 0.15 eV, or 7% of r²SCAN+rVV10's value.", "zero_point_term_to_add_eV": {"r²SCAN+rVV10": -0.02}}, {"quantity": "largest rise", "definition": "Each method's own largest rise from one state to a later one, between the reactants and the products, among the states that it calculated. In r²SCAN+rVV10 it's from the path's start to the saddle.", "eV": {"r²SCAN+rVV10": 0.05, "HSE06-D3(BJ)": 0.02, "rev-vdW-DF2": 0.09, "RPBE": 0.2, "ωB97M-V on a cluster": 0.1}, "agreement": "The slab's 3 methods with dispersion span 0.07 eV.", "zero_point_term_to_add_eV": {"r²SCAN+rVV10": -0.01}}, {"quantity": "adsorption energy", "definition": "The energy of the path's start less that of the reactants apart. It's negative where the gas binds, before it reacts. Only places near the reacting sites were searched.", "eV": {"r²SCAN+rVV10": -0.37, "HSE06-D3(BJ)": -0.52, "rev-vdW-DF2": -0.38, "RPBE": 0.11, "ωB97M-V on a cluster": -0.52}, "agreement": "The slab's 3 methods with dispersion agree on the sign, and span 0.15 eV, or 41% of r²SCAN+rVV10's value. RPBE, without dispersion, has the opposite sign to r²SCAN+rVV10.", "zero_point_term_to_add_eV": {"r²SCAN+rVV10": 0.01}}, {"quantity": "reaction energy", "definition": "The energy of the path's end less that of the reactants apart. It's negative where the step releases energy. The product is the minimum in which this path ends, and may not be the lowest.", "eV": {"r²SCAN+rVV10": -2.39, "HSE06-D3(BJ)": -2.57, "rev-vdW-DF2": -2.21, "RPBE": -1.65, "ωB97M-V on a cluster": -2.49}, "agreement": "The slab's 3 methods with dispersion agree on the sign, and span 0.36 eV, or 15% of r²SCAN+rVV10's value. RPBE, without dispersion, has the same sign as r²SCAN+rVV10.", "zero_point_term_to_add_eV": {"r²SCAN+rVV10": 0.02}}], "rate_constants": {"about": "log₁₀ of rates in s⁻¹ over one saddle at one site, by harmonic transition-state theory. Each takes its method's energies, and r²SCAN+rVV10's quantum vibrations of the atoms that the zero-point terms cover, with those under 50 cm⁻¹ raised to that. The spread is that of the methods with dispersion. It isn't the whole error, since tunnelling, other paths, anharmonic motion and the other atoms' entropy are left out. None is given where a barrier is too low for the theory, or from a molecule that the method binds by under 3kT. They haven't been checked against measurements, and aren't rates of growth or etching.", "tables": [{"of": "From the gas over the saddle. It's for a free site and an ideal gas at 1 Torr, and holds while adsorbed molecules mostly desorb again. None is given where they would mostly fill the site.", "rates": [{"celsius": 400, "log10_per_second": {"r²SCAN+rVV10": 3.0, "HSE06-D3(BJ)": 4.3, "rev-vdW-DF2": 2.8, "RPBE": -0.9, "ωB97M-V on a cluster": 3.7}, "spread_in_decades": 1.5}, {"celsius": 600, "log10_per_second": {"r²SCAN+rVV10": 2.7, "HSE06-D3(BJ)": 3.7, "rev-vdW-DF2": 2.5, "RPBE": -0.3, "ωB97M-V on a cluster": 3.2}, "spread_in_decades": 1.2}, {"celsius": 800, "log10_per_second": {"r²SCAN+rVV10": 2.5, "HSE06-D3(BJ)": 3.3, "rev-vdW-DF2": 2.4, "RPBE": 0.1, "ωB97M-V on a cluster": 2.9}, "spread_in_decades": 0.9}, {"celsius": 1000, "log10_per_second": {"r²SCAN+rVV10": 2.4, "HSE06-D3(BJ)": 3.1, "rev-vdW-DF2": 2.3, "RPBE": 0.4, "ωB97M-V on a cluster": 2.8}, "spread_in_decades": 0.8}]}, {"of": "From the path's start over the saddle. The molecule can desorb instead, so this doesn't rank gases by how readily they react.", "rates": [{"celsius": 400, "log10_per_second": {"r²SCAN+rVV10": 11.4, "HSE06-D3(BJ)": null, "rev-vdW-DF2": 11.1, "RPBE": null, "ωB97M-V on a cluster": 11.0}}, {"celsius": 600, "log10_per_second": {"r²SCAN+rVV10": 11.5, "HSE06-D3(BJ)": null, "rev-vdW-DF2": 11.3, "RPBE": null, "ωB97M-V on a cluster": 11.2}}, {"celsius": 800, "log10_per_second": {"r²SCAN+rVV10": 11.5, "HSE06-D3(BJ)": null, "rev-vdW-DF2": 11.3, "RPBE": null, "ωB97M-V on a cluster": 11.3}}, {"celsius": 1000, "log10_per_second": {"r²SCAN+rVV10": 11.5, "HSE06-D3(BJ)": null, "rev-vdW-DF2": 11.4, "RPBE": null, "ωB97M-V on a cluster": 11.4}}]}, {"of": "Backwards from the path's end over the saddle.", "rates": [{"celsius": 400, "log10_per_second": {"r²SCAN+rVV10": -3.1, "HSE06-D3(BJ)": -3.1, "rev-vdW-DF2": -1.9, "RPBE": -1.4, "ωB97M-V on a cluster": -3.1}, "spread_in_decades": 1.2}, {"celsius": 600, "log10_per_second": {"r²SCAN+rVV10": 0.4, "HSE06-D3(BJ)": 0.5, "rev-vdW-DF2": 1.3, "RPBE": 1.7, "ωB97M-V on a cluster": 0.5}, "spread_in_decades": 0.9}, {"celsius": 800, "log10_per_second": {"r²SCAN+rVV10": 2.7, "HSE06-D3(BJ)": 2.7, "rev-vdW-DF2": 3.4, "RPBE": 3.7, "ωB97M-V on a cluster": 2.7}, "spread_in_decades": 0.7}, {"celsius": 1000, "log10_per_second": {"r²SCAN+rVV10": 4.2, "HSE06-D3(BJ)": 4.2, "rev-vdW-DF2": 4.8, "RPBE": 5.1, "ωB97M-V on a cluster": 4.2}, "spread_in_decades": 0.6}]}]}, "notes": ["Where two minima follow each other on the path, the saddle between them wasn't located. They can differ in conformation or in bonding.", "In the potential, 1 of the 10 paths that were found reached the product with no saddle.", "HSE06-D3(BJ)'s values, and those on a cluster that build on them, are less sure, since the program warned of the path's start (dispersion reference change)."], "states": {"about": "All of these are r²SCAN+rVV10's, unless a key names another method. An atom's number is its place in the cell, and a bonded neighbour is any atom within about 1.3 times the sum of the covalent radii, which at a saddle can be a mere contact. Energies count from the surface before the step, with any arriving gas far away. An imaginary wavenumber is from DFT's curvature along a direction that the optimiser's model gave, so its size is a lower limit. Stiff vibrations are the harmonic ones above 1300 cm⁻¹, of the atoms around the reacting bonds alone. Bader's charges are left out where their basins were doubtful, and on a slab with covalent bonds between like atoms, where their signs can mislead. Löwdin's are on another scale, and are too positive by the electrons that their orbitals miss, as their mean shows. A slab's gap and edges are those of the whole thin slab at its k-points, surface states and underside included, so they aren't the material's own. Those points omit Γ, so they can overstate even the slab's gap, and serve only to compare states. Where a molecule has no bound empty level, its LUMO is a state of its box. The dipole is the whole cell's, and is positive where its positive end is on top.", "in_order": [{"state": "the surface before the step", "is": "a minimum", "bonded_neighbours_Å": {"Si11": "Si12 2.29, Si27 2.37, Ge23 2.42", "Si12": "Si11 2.29, Si24 2.33, Si28 2.33"}, "loewdin_charges_e": {"Si11": -0.11, "Si12": 0.2, "mean of all atoms": 0.04}, "gap_eV": {"r²SCAN+rVV10": 1.15, "HSE06-D3(BJ)": 1.52}, "band_edges_from_the_vacuum_eV": {"r²SCAN+rVV10": {"highest_filled": -5.1, "lowest_empty": -3.95}, "HSE06-D3(BJ)": {"highest_filled": -5.27, "lowest_empty": -3.75}}, "dipole_e_Å": 0.15}, {"state": "the arriving gas", "is": "a molecule of SiH₂Cl₂", "lengths_Å": {"Si159–Cl160": 2.04}, "stiff_vibrations_per_cm": [2268, 2280], "bonded_neighbours_Å": {"Si159": "H162 1.47, H163 1.47, Cl160 2.04, Cl161 2.04", "Cl160": "Si159 2.04"}, "loewdin_charges_e": {"Si159": 0.97, "Cl160": -0.24, "mean of all atoms": 0.07}, "homo_lumo_gap_eV": {"r²SCAN+rVV10": 7.38, "HSE06-D3(BJ)": 8.03}}, {"state": "the path's start", "is": "a minimum", "energy_eV": -0.37, "lengths_Å": {"Si159–Si11": 3.64, "Cl160–Si12": 2.75, "Si159–Cl160": 2.09}, "stiff_vibrations_per_cm": [2283, 2315], "bonded_neighbours_Å": {"Si11": "Si12 2.35, Si27 2.38, Ge23 2.43", "Si12": "Si28 2.34, Si24 2.34, Si11 2.35", "Si159": "H163 1.47, H162 1.47, Cl161 2.04, Cl160 2.09", "Cl160": "Si159 2.09"}, "loewdin_charges_e": {"Si11": -0.19, "Si12": 0.25, "Si159": 0.94, "Cl160": -0.16, "mean of all atoms": 0.04}, "gap_eV": {"r²SCAN+rVV10": 1.43, "HSE06-D3(BJ)": 1.83}, "dipole_e_Å": 0.31}, {"state": "intermediate 1", "is": "a minimum", "energy_eV": -0.36, "lengths_Å": {"Si159–Si11": 3.58, "Cl160–Si12": 2.7, "Si159–Cl160": 2.1}}, {"state": "the saddle", "is": "a saddle", "energy_eV": -0.32, "lengths_Å": {"Si159–Si11": 3.02, "Cl160–Si12": 2.39, "Si159–Cl160": 2.17}, "angles_deg": {"Cl160–Si159–Si11": 83, "Si159–Cl160–Si12": 101}, "imaginary_wavenumber_per_cm": 62, "stiff_vibrations_per_cm": [2273, 2323], "bonded_neighbours_Å": {"Si11": "Si12 2.36, Si27 2.37, Ge23 2.42", "Si12": "Si28 2.35, Si24 2.35, Si11 2.36, Cl160 2.39", "Si159": "H163 1.46, H162 1.47, Cl161 2.08, Cl160 2.17", "Cl160": "Si159 2.17, Si12 2.39"}, "loewdin_charges_e": {"Si11": -0.19, "Si12": 0.28, "Si159": 0.86, "Cl160": -0.08, "mean of all atoms": 0.04}, "gap_eV": {"r²SCAN+rVV10": 1.68, "HSE06-D3(BJ)": 2.1}, "dipole_e_Å": 0.13}, {"state": "the path's end", "is": "a minimum", "energy_eV": -2.39, "lengths_Å": {"Si159–Si11": 2.33, "Cl160–Si12": 2.09, "Si159–Cl160": 3.94}, "stiff_vibrations_per_cm": [2205, 2219], "bonded_neighbours_Å": {"Si11": "Si159 2.33, Si27 2.35, Si12 2.41, Ge23 2.40", "Si12": "Cl160 2.09, Si24 2.36, Si28 2.36, Si11 2.41", "Si159": "H163 1.48, H162 1.48, Cl161 2.06, Si11 2.33", "Cl160": "Si12 2.09"}, "loewdin_charges_e": {"Si11": -0.01, "Si12": 0.37, "Si159": 0.64, "Cl160": -0.24, "mean of all atoms": 0.04}, "gap_eV": {"r²SCAN+rVV10": 1.91, "HSE06-D3(BJ)": 2.34}, "dipole_e_Å": -0.04}]}, "structures": {"about": "Positions in Å of the reacting groups and the atoms that hold them, with the vacuum along +z. The slab is periodic in its plane, so two bonded atoms may be printed a cell apart. The minima and saddles are r²SCAN+rVV10's.", "the path's start": "Si11 8.39 7.82 15.37; Si12 10.64 7.78 14.71; Ge23 7.89 5.92 13.93; Si24 11.53 5.78 13.86; Si27 7.94 9.65 13.91; Si28 11.54 9.75 13.82; Si159 10.38 8.59 18.31; Cl160 11.93 7.82 17.14; Cl161 11.27 9.28 20.01; H162 9.80 9.72 17.57; H163 9.47 7.49 18.64", "the saddle": "Si11 8.43 7.83 15.32; Si12 10.73 7.78 14.79; Ge23 7.89 5.91 13.93; Si24 11.53 5.78 13.85; Si27 7.93 9.66 13.90; Si28 11.55 9.75 13.82; Si159 9.55 7.85 18.12; Cl160 11.45 7.80 17.06; Cl161 10.38 7.86 20.03; H162 8.92 9.17 18.02; H163 8.88 6.55 18.05", "the path's end": "Si11 8.55 7.82 15.10; Si12 10.95 7.77 15.03; Ge23 7.88 5.85 13.89; Si24 11.53 5.81 13.85; Si27 7.92 9.72 13.88; Si28 11.55 9.72 13.84; Si159 7.83 7.71 17.32; Cl160 11.76 7.76 16.95; Cl161 8.51 9.34 18.38; H162 6.35 7.70 17.40; H163 8.36 6.49 17.97"}, "run_times": ["relaxations with the learned potential PET-MAD and D3(BJ) (158 atoms): 89 s on 8 vCPUs (AMD EPYC).", "search for the step's paths with the learned potential PET-MAD and D3(BJ) (163 atoms): 3,341 s on 16 vCPUs (AMD EPYC).", "r²SCAN+rVV10 relaxation in our DFT code, with the learned potential PET-MAD choosing the steps, 4 runs (158 to 163 atoms): 81 to 349 s each on 16 vCPUs (AMD EPYC).", "r²SCAN+rVV10 single point in our DFT code, with a search for lower electronic states, 8 runs (158 to 163 atoms): 160 to 403 s each on 16 vCPUs (AMD EPYC).", "r²SCAN+rVV10 relaxation of a molecule in our DFT code, with the learned potential PET-MAD choosing the steps (5 atoms): 17 s on 8 vCPUs (AMD EPYC).", "r²SCAN+rVV10 single point of a molecule in our DFT code, with a search for lower electronic states (5 atoms): 21 s on 8 vCPUs (AMD EPYC).", "r²SCAN+rVV10 search for saddles and their ends in our DFT code, with the learned potential PET-MAD choosing the steps (163 atoms): 2,072 s on 16 vCPUs (AMD EPYC).", "rev-vdW-DF2 single point of a molecule in our DFT code, with a search for lower electronic states (5 atoms): 11 s on 8 vCPUs (AMD EPYC).", "RPBE single point of a molecule in our DFT code, with a search for lower electronic states (5 atoms): 7 s on 8 vCPUs (AMD EPYC).", "HSE06-D3(BJ) single point of a molecule in our DFT code, with a search for lower electronic states (5 atoms): 16 s on 8 vCPUs (AMD EPYC).", "rev-vdW-DF2 single point in our DFT code, with a search for lower electronic states (158 atoms): 131 s on 16 vCPUs (AMD EPYC).", "RPBE single point in our DFT code, with a search for lower electronic states (158 atoms): 102 s on 16 vCPUs (AMD EPYC).", "HSE06-D3(BJ) single point in our DFT code, with a search for lower electronic states (158 atoms): 23 s on one H200.", "rev-vdW-DF2 single points on 3 structures in our DFT code, with a search for lower electronic states (163 atoms): 407 s on 16 vCPUs (AMD EPYC).", "RPBE single points on 3 structures in our DFT code, with a search for lower electronic states (163 atoms): 382 s on 16 vCPUs (AMD EPYC).", "HSE06-D3(BJ) single points on 3 structures in our DFT code, with a search for lower electronic states (163 atoms): 85 s on one H200.", "r²SCAN+rVV10 force constants by finite differences in our DFT code, 4 runs (158 to 163 atoms): 801 to 1,642 s each on 16 vCPUs (AMD EPYC).", "r²SCAN+rVV10 force constants by finite differences in our DFT code (5 atoms): 58 s on 8 vCPUs (AMD EPYC).", "single points of a molecule or a capped cluster in HSE06-D3(BJ), ωB97M-V, r²SCAN+rVV10, in a triple-zeta basis, in our DFT code, 5 runs (5 to 26 atoms): 3 to 89 s each on 8 vCPUs (AMD EPYC, Intel Xeon)."]}